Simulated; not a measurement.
{"formula": "SnO", "space_group": "P4/nmm", "property": "a dopant's or impurity's charge states, levels and formation energy", "of": {"defect": "Be on Sn's site"}, "series": ["Guests on Sn's site in SnO (P4/nmm)", "Be on Sn's site in different crystals"], "results": {"r²SCAN+rVV10": {"method": {"name": "r²SCAN+rVV10 supercell at one k-point, searched from several starting structures in PBEsol, corrected for its size, and set against HSE06's band edges, with the energies of the states that are stable or nearly so from a larger supercell of 100 atoms at four k-points", "program": "VASP 6.6.1 for the supercells and the alignment of the band edges, and our DFT code for the host's permittivities, gap in HSE06 and competing phases, with our own scripts for the search, the relaxations and the size correction", "known_error": "As it's run here, against 16 measured levels of s and p elements on a site (12 in Si or Ge), this method was 0.09 eV off on average, or 7% of the gap (34% at worst), where guessing mid-gap is 31% off. That passed our mark. It gave no value for 2 more. For impurities of all sorts it missed our pass mark in Ge, since it lacked over a fifth of the levels and it often mistook the change from one guest to another: 29 levels were 24% of the gap off on average, and mostly too high. The tests of the method as it's run here weren't blind: the calculation, and our rules for which values count, were refined after results on those cases had been seen, though nothing was fitted to them. Formation energies were checked only for 8 interstitial 3d metals in Si, and were 0.43 eV (16%) from measured ones on average, and mostly too low.", "formation_energies": "They are VASP's, all raised by 0.06 eV, which is our DFT code's difference from it on single points at a charge of 0, each with its own elements. That is because VASP's PAW files here are lighter."}, "values": {"host_band_gap_in_HSE06_eV": 0.27, "stable_charges": [0], "transition_levels": [], "formation_energy_with_fermi_level_at_valence_band_top_eV": {"0": 1.97}, "formation_energy_with_fermi_level_in_mid_gap_eV": 1.97, "growth_for_these_energies": {"favours_the_defect": "most", "chemical_potentials_from_elements_at_0_K_eV": {"Be": -3.11, "Sn": 0.0}, "in_equilibrium_with": ["the phases into which the crystal would decompose, in its place", "elemental Sn", "solid SnO₂ from the Materials Project", "solid BeO from the Materials Project"]}}, "bader_charges": {"method": "Bader's partition of r²SCAN+rVV10's density in our DFT code, on VASP's structures and spins, in units of e. They are usually much smaller than formal charges.", "by_the_cell's_charge": {"0": {"guest": 1.75, "atom_that_it_replaces": 1.33, "nearest_neighbours": [{"element": "O", "count": 3, "mean_charge": -1.48, "in_the_perfect_crystal": -1.33}]}}}, "second_code": {"method": "Our DFT code repeated the stable states in r²SCAN+rVV10 as single points on VASP's structures and spins, with its own PAW files and its own energies of the elements. It then searched each for a lower electronic state, with the spin free and the atoms held. The structures, the band edges, any change in a larger supercell and any hydrogen-like estimate are taken from the first calculation, so those aren't checked.", "formation_energy_from_the_elements_in_mid_gap": {"VASP_eV": -1.19, "dft_eV": -1.14, "difference_as_percent": 4.6}, "search_by_charge": {"0": "It found no state more than 0.05 eV lower."}}}, "HSE06": {"method": {"name": "HSE06 supercell at one k-point, with the atoms relaxed from where r²SCAN+rVV10 left them after a search in PBEsol, and corrected for its size, with r²SCAN+rVV10's changes of energy in a larger supercell of 100 atoms at four k-points", "program": "Our DFT code, after the semilocal runs in VASP 6.6.1, with our own scripts for the search, the relaxations and the size correction", "known_error": "As it's run here, against 18 measured levels of s and p elements on a site (13 in Si or Ge), this method was 0.08 eV off on average, or 9% of the gap (36% at worst), and mostly too high, where guessing mid-gap is 32% off. That passed our mark. For impurities of all sorts it missed our pass mark in Ge, since it lacked over a fifth of the levels and it often mistook the change from one guest to another: 30 levels were 24% of the gap off on average, and mostly too high. The tests of the method as it's run here weren't blind: the calculation, and our rules for which values count, were refined after results on those cases had been seen, though nothing was fitted to them."}, "values": {"host_band_gap_eV": 0.33, "stable_charges": [0], "transition_levels": []}}, "DD-RSH-CAM": {"method": {"name": "DD-RSH-CAM supercell at one k-point, with the atoms relaxed from where r²SCAN+rVV10 left them after a search in PBEsol, and corrected for its size, with r²SCAN+rVV10's changes of energy in a larger supercell of 100 atoms at four k-points", "program": "Our DFT code, after the semilocal runs in VASP 6.6.1, with our own scripts for the search, the relaxations and the size correction", "known_error": "As it's run here, against 16 measured levels of s and p elements on a site (13 in Si or Ge), this method was 0.10 eV off on average, or 10% of the gap (42% at worst), and mostly too high, where guessing mid-gap is 31% off. That passed our mark. It gave no value for 2 more. For impurities of all sorts it missed our pass mark in Ge, since it lacked over a fifth of the levels and it often mistook the change from one guest to another: 30 levels were 23% of the gap off on average, and mostly too high. The tests of the method as it's run here weren't blind: the calculation, and our rules for which values count, were refined after results on those cases had been seen, though nothing was fitted to them."}, "values": {"host_band_gap_eV": 0.56, "stable_charges": [0], "transition_levels": []}}}, "agreement": "The functionals r²SCAN+rVV10, HSE06 and DD-RSH-CAM agree that this defect stays neutral, with no donor or acceptor level. These results aren't independent: the hybrids start from r²SCAN+rVV10's structures and spins, or from each other's, and try no other charge, and r²SCAN+rVV10 takes HSE06's band edges.", "formation_energy_from_the_elements_in_mid_gap": {"about": "The guest comes from its element at 0 K, and any atom that it replaces returns to its own, so no compound limits their chemical potentials. The Fermi level is in the middle of HSE06's gap, and each method has its own lowest charge there. The elements have r²SCAN's structures and magnetic orders in each method, but for weak moments and moves worth under 0.05 eV, and any change that r²SCAN found in a larger supercell is added in each. Unless it's noted otherwise, the r²SCAN and rev-vdW-DF2 values are VASP's, shifted by our DFT code's difference from it on single points in r²SCAN. The HSE06 value comes from the same code and supercells as its levels, with no dispersion forces. The rev-vdW-DF2 value comes from single points in VASP on r²SCAN's structures and spins, at each charge within 0.5 eV of the lowest in r²SCAN. HSE06's and rev-vdW-DF2's formation energies haven't been checked against measurements.", "r²SCAN+rVV10": {"program": "VASP, shifted towards our DFT code", "charge": 0, "energy_eV": -1.14}, "HSE06": {"program": "our DFT code", "charge": 0, "energy_eV": -1.51, "by_charge_with_fermi_level_at_valence_band_top_eV": {"0": -1.51}}, "rev-vdW-DF2": {"program": "VASP, shifted towards our DFT code", "charge": 0, "energy_eV": -1.18}, "agreement": {"on_the_sign": "they agree", "spread_eV": 0.37, "spread_as_percent_of_the_mean_size": 29}}, "explaining_quantities": {"about": "These are for the first supercell, and the charges that came out stable, except those whose energy is only an estimate. Each functional relaxes from the last one's structure, and stops once it's predicted to gain under 8 meV more (16 in r²SCAN, after its first step), so distances may be a few hundredths of an Å off its own minimum, or still the last one's. One k-point can split bonds that should be equal, by as much as 6% for a soft centre in a narrow gap, and so a splitting of that size doesn't show a real distortion. A guest's move off its site may be false too. Orbitals are Kohn–Sham ones at the supercell's one k-point, which misses the band edges, and count from that functional's own valence-band top with no correction for the cell's charge, so they aren't transition levels. The nearest atoms needn't all be bonded.", "host_band_edges_on_r²SCAN+rVV10's_structure_with_the_mean_potentials_aligned": {"r²SCAN+rVV10": {"valence_band_top_eV": 0.0, "conduction_band_bottom_eV": 0.03}, "HSE06": {"valence_band_top_eV": -0.16, "conduction_band_bottom_eV": 0.11}}, "host_static_permittivity_in_r²SCAN_principal_values": [12.6, 22.2, 22.2], "r²SCAN+rVV10": {"moments_and_shares": "within VASP's atomic spheres", "nearest_atoms_of_the_replaced_atom_Å": {"O": [2.22, 2.22, 2.22, 2.22]}, "by_charge": {"0": {"nearest_atoms_Å": {"O": [1.6, 1.61, 1.61, 2.55]}, "guest_off_its_site_Å": 1.09, "largest_move_of_a_host_atom_Å": 0.36, "the_cell's_moment_μB": 0, "highest_filled_orbital": {"eV": -0.35, "percent_on_the_guest": 0}, "lowest_empty_orbital": {"eV": 1.05, "percent_on_the_guest": 0}}}}, "HSE06": {"moments_and_shares": "Hirshfeld's and Voronoi's, in our DFT code", "nearest_atoms_of_the_replaced_atom_Å": {"O": [2.21, 2.21, 2.21, 2.21]}, "by_charge": {"0": {"nearest_atoms_Å": {"O": [1.59, 1.6, 1.6, 2.61]}, "guest_off_its_site_Å": 1.1, "largest_move_of_a_host_atom_Å": 0.38, "the_cell's_moment_μB": 0, "highest_filled_orbital": {"eV": -0.38, "percent_on_the_guest": 1}, "lowest_empty_orbital": {"eV": 1.46, "percent_on_the_guest": 1}}}}, "DD-RSH-CAM": {"moments_and_shares": "Hirshfeld's and Voronoi's, in our DFT code", "nearest_atoms_of_the_replaced_atom_Å": {"O": [2.2, 2.2, 2.2, 2.2]}, "by_charge": {"0": {"nearest_atoms_Å": {"O": [1.56, 1.56, 1.57], "Sn": [2.74]}, "guest_off_its_site_Å": 1.13, "largest_move_of_a_host_atom_Å": 0.44, "the_cell's_moment_μB": 0, "highest_filled_orbital": {"eV": -0.36, "percent_on_the_guest": 1}, "lowest_empty_orbital": {"eV": 1.7, "percent_on_the_guest": 1}}}}}, "structure": {"host": {"relaxed_in": "r²SCAN+rVV10", "relaxed_by": "our DFT code", "origin_choice": 2, "cell": {"a": 3.795, "c": 4.767}, "sites": [["Sn", "2c", 0.25, 0.25, 0.2403], ["O", "2a", 0.75, 0.25, 0]], "starting_structure": "a measured one from the Crystallography Open Database"}, "defect_in_r²SCAN+rVV10": {"supercell_vectors_Å": [[7.589, -3.795, 4.767], [3.795, 7.589, -4.767], [-3.795, 7.589, 4.767]], "the_16_nearest_atoms_from_the_guest_by_charge_Å": {"0": [["O", 1.59, -0.01, -0.24], ["O", -0.38, -1.54, -0.22], ["O", -0.36, 1.55, -0.21], ["O", -2.54, 0.02, -0.18], ["Sn", 1.56, 1.91, -1.35], ["Sn", 1.54, -1.92, -1.37], ["Sn", -2.34, -1.78, -1.27], ["Sn", -2.32, 1.81, -1.28], ["Sn", 3.4, -0.03, 1.0], ["Sn", -0.42, -3.66, 1.02], ["Sn", -0.36, -0.02, -3.82], ["Sn", -0.39, 3.68, 1.02], ["O", 3.42, 1.9, -0.13], ["O", 3.4, -1.95, -0.17], ["O", 1.4, -3.74, -0.18], ["O", 1.47, 3.75, -0.16]]}}}, "notes": {"on all the methods": ["Charges from +2 to −2 were calculated, in a supercell of 48 atoms whose images lie 9.7 Å apart. There, at one mean-value k-point, away from Γ, VASP relaxed 27 defect structures with PBEsol, and then, with r²SCAN+rVV10, the best at each charge that the defect held. A relaxation stops, often at its first step in the second functional, once it is predicted to gain under 4 meV more in the first or 8 meV in the second (16 after its first step), and that gain is counted. One that runs out of steps may have up to 50 meV left. The size correction (after Kumagai and Oba) uses a static permittivity of 13 to 22 by axis. That permittivity may not be converged. Of the structures in PBEsol, 12 began from random distortions, at a charge of 0. Where PBEsol left other forms near the best there, the lowest few were relaxed in r²SCAN+rVV10 too. Last, one in PBEsol began from the best structure of a nearby charge. That stage, with its finds carried to nearby charges, lowered the first supercell's own state by 0.18 eV at 0.", "An electron that might trap itself beside it wasn't sought.", "Only the nearest neighbours are listed, so longer bonds may be left out.", "Every value leaves out spin–orbit coupling.", "The host was relaxed with its symmetry kept. On a coarser k-mesh that both codes took, VASP's gap with the supercell's PAW files differs from our DFT code's in HSE06 by +0.017 eV (+6.2%), and in DD-RSH-CAM by +0.030 eV (+8.4%).", "DD-RSH-CAM's share of exact exchange comes from the electronic permittivity in r²SCAN, and wasn't made self-consistent. Fitted to the screening in the random-phase approximation on r²SCAN's bands, its inverse range is 1.30 Å⁻¹.", "The search can still miss a lower structure. In 91 settled defects of a random sample, twelve further random starting structures at each charge that they held lowered the least energy at some Fermi level by over 0.1 eV in 11, in r²SCAN's first supercell. The median of those falls was 0.4 eV (17% of the gap), and the largest 1.9 eV. Counting unstable charges too, 27 of 424 states fell by over 0.1 eV. This record's values include no such further random structures.", "At a charge of 0, the stage with random starts replaced the search's earlier state, for a gain of under 0.5 eV. That earlier state didn't go on to any larger supercell or hybrid, where it could be the lower. ", "To scale any error here, 0.1 eV is 37% of this crystal's gap in HSE06. The tests and other runs of ours that the methods' notes cite mostly used earlier builds of the programs."], "on r²SCAN+rVV10": ["Aligned by the mean electrostatic potential, HSE06's valence-band top lies 0.16 eV below r²SCAN+rVV10's, and its conduction-band bottom 0.08 eV above r²SCAN+rVV10's, whose gap is 0.03 eV with the supercell's settings. Since its bands meet or nearly do, r²SCAN+rVV10's edges needn't be the same states as HSE06's, so whatever rests on them is rough. Unless it is said below, a deep level stays put while those edges move, so its depth changes by that edge's shift.", "With r²SCAN+rVV10, VASP also relaxed the states that are stable or nearly so in a larger supercell, of 100 atoms whose images lie 12.3 Å apart, and corrected them likewise. That changed their energies by +0.05 eV at 0. In that cell they and the perfect crystal were last relaxed with four k-points in place of one, which by itself changed their energies by up to 0.02 eV. The results include those changes, while the structures are the first cell's. Any other charge takes the change of the nearest one that was repeated. Counting from the valence-band top, the first cell alone gave no level in the gap.", "The defect is neutral at every Fermi level, with no level in the gap.", "At a charge of 0, it has 3 O at 1.61 Å, where Sn had 4 O at 2.22 Å (of which 1 O is now 2.55 Å away), and lies 1.1 Å off the site.", "These energies put the crystal 40 meV per atom above its competing phases of other formulas, so it is taken as level with them, which narrows the chemical potentials' range or fixes them.", "With the Fermi level at the valence-band top, the formation energy is 5.81 eV at a charge of +2. By these runs that charge is never stable, and in a larger cell the defect may not keep it.", "O₂ is taken as no richer than at 1000 K and 1 bar, and all else is at 0 K.", "The chemical potentials rest on energies at 0 K in r²SCAN+rVV10, by our DFT code, of the elements, the host and any competing phases, each relaxed within its symmetry and searched for lower magnetic states in small cells. Those phases were picked from lists of known and predicted crystals by earlier calculations and learned potentials' estimates, so one may have been missed. Unmeasured cells that seem to be only the host with a little of the guest weren't counted."], "on HSE06": ["Our DFT code then relaxed the perfect cell and two of the defect's structures in HSE06, on the same lattice but without dispersion forces. The perfect cell's atoms moved by up to 0.02 Å, which gained 0.05 eV, and the defect's structures were given the same moves beforehand. The valence-band top and the gap of 0.33 eV are HSE06's by our DFT code for the crystal's own cell, whose atoms were relaxed likewise, but on a k-mesh and with its symmetry kept. That widened the gap by 0.06 eV.", "At each structure's end our DFT code searched for a lower electronic state, with the net spin free. The atoms were held in that search, so it can miss a state that is lower only once they have moved. For the states that count it found none more than 0.03 eV lower.", "With r²SCAN+rVV10, VASP also relaxed the states that are stable or nearly so in a larger supercell, of 100 atoms whose images lie 12.3 Å apart, and corrected them likewise. That changed their energies by +0.05 eV at 0. In that cell they and the perfect crystal were last relaxed with four k-points in place of one, which by itself changed their energies by up to 0.02 eV. HSE06 wasn't run in that cell, and its energies at those charges are given the same changes. Any other charge takes the change of the nearest one that was repeated.", "The defect is neutral at every Fermi level, with no level found in the gap. No positive state was found to be stable in the gap. No negative state was found to be stable in the gap.", "Counting from the valence-band top, the study from r²SCAN+rVV10's energies, in HSE06's gap of 0.27 eV on r²SCAN's structure, has no level in the gap.", "At a charge of 0, it has 3 O at 1.60 Å, where Sn had 4 O at 2.21 Å (of which 1 O is now 2.61 Å away), and lies 1.1 Å off the site.", "The defect's own relaxation in HSE06 gained 0.06 eV at +2 and 0.03 eV at 0."], "on DD-RSH-CAM": ["Our DFT code then relaxed the perfect cell and two of the defect's structures in DD-RSH-CAM, on the same lattice but without dispersion forces. The perfect cell's atoms moved by up to 0.03 Å, which gained 0.26 eV, and the defect's structures were given the same moves beforehand. The valence-band top and the gap of 0.56 eV are DD-RSH-CAM's by our DFT code for the crystal's own cell, whose atoms were relaxed likewise, but on a k-mesh and with its symmetry kept. That widened the gap by 0.20 eV. DD-RSH-CAM's share of exact exchange falls from 100% at short range to 13% at long range, which is the inverse of the crystal's electronic permittivity, and is half way between at 0.4 Å.", "At each structure's end our DFT code searched for a lower electronic state, with the net spin free. The atoms were held in that search, so it can miss a state that is lower only once they have moved. For the states that count it found none more than 0.03 eV lower.", "With r²SCAN+rVV10, VASP also relaxed the states that are stable or nearly so in a larger supercell, of 100 atoms whose images lie 12.3 Å apart, and corrected them likewise. That changed their energies by +0.05 eV at 0. In that cell they and the perfect crystal were last relaxed with four k-points in place of one, which by itself changed their energies by up to 0.02 eV. DD-RSH-CAM wasn't run in that cell, and its energies at those charges are given the same changes. Any other charge takes the change of the nearest one that was repeated.", "The defect is neutral at every Fermi level, with no level found in the gap. No positive state was found to be stable in the gap. No negative state was found to be stable in the gap.", "Counting from the valence-band top, the study from r²SCAN+rVV10's energies, in HSE06's gap of 0.3 eV, has no level in the gap.", "At a charge of 0, it has 3 O at 1.56 Å, where Sn had 4 O at 2.20 Å (of which 1 O is now 2.74 Å away), and lies 1.1 Å off the site.", "The defect's own relaxation in DD-RSH-CAM gained 0.10 eV at +2 and 0.08 eV at 0.", "In our tests on oxides of Zn, Cd or main-group metals, DD-RSH-CAM's gap was usually wider than the measured one, in nine of them by 0.7 eV on average. So this gap may be too wide, and levels may lie nearer one edge or both than is given."]}, "run_times": ["HSE06 single point, with a search for lower states, in our DFT code (48 atoms): 163 s on 8 vCPUs (AMD EPYC).", "HSE06 relaxation, with a search for lower states, in our DFT code, 3 runs (48 atoms): 127 to 630 s each on 8 vCPUs (AMD EPYC, Intel Xeon).", "HSE06 band edges of the host in our DFT code (4 atoms): 5 s on 16 vCPUs (AMD EPYC).", "HSE06 relaxation of the host's own cell in our DFT code (4 atoms): 30 s on 8 vCPUs (Intel Xeon).", "HSE06 band edges of the host in our DFT code (4 atoms): 15 s on 8 vCPUs (AMD EPYC).", "DD-RSH-CAM single point, with a search for lower states, in our DFT code (48 atoms): 249 s on 8 vCPUs (AMD EPYC).", "DD-RSH-CAM relaxation, with a search for lower states, in our DFT code, 3 runs (48 atoms): 233 to 1,046 s each on 8 vCPUs (AMD EPYC, Intel Xeon).", "DD-RSH-CAM band edges of the host in our DFT code (4 atoms): 12 s on 16 vCPUs (AMD EPYC).", "DD-RSH-CAM relaxation of the host's own cell in our DFT code (4 atoms): 20 s on 8 vCPUs (AMD EPYC).", "DD-RSH-CAM band edges of the host in our DFT code (4 atoms): 45 s on 8 vCPUs (Intel Xeon).", "HSE06 single point of a reference in our DFT code, 2 runs (2 atoms): 10 to 22 s each on 8 vCPUs (AMD EPYC).", "r²SCAN+rVV10 single point, with a search for lower states, in our DFT code, 2 runs (48 atoms): 29 to 37 s each on 8 vCPUs (AMD EPYC).", "r²SCAN+rVV10 single point of a reference in our DFT code, 2 runs (2 atoms): 4 to 5 s each on 8 vCPUs (AMD EPYC, Intel Xeon)."]}